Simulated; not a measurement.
{"formula": "V2Al5Ge5", "space_group": "Cmcm", "property": "electric field gradients and quadrupole couplings", "method": {"name": "r²SCAN", "program": "dft", "known_error": "In our tests on 74 crystals, 83 quadrupole couplings of various elements lay typically 10% from the measured ones, and within 25% four times in five, though small ones can be far off."}, "notes": ["The gradients are for atoms at rest. Vzz is the tensor's principal value of largest size. A coupling is the size of eQVzz/h, for the isotope's tabulated quadrupole moment Q (Stone, IAEA, INDC(NDS)-0833, 2021). A site's number counts its element's sites in the structure's order."], "caution": "Some of these results are doubtful; see the notes after them.", "values": {"sites": {"V": {"Vzz_1e21_V_per_m2": -3.92, "asymmetry": 0.52, "isotope": "51V", "quadrupole_coupling_size_MHz": 4.92, "highest_NQR_line_MHz": 1.02}, "Al1": {"Vzz_1e21_V_per_m2": -3.79, "asymmetry": 0.79, "Vzz_axis": "along b", "isotope": "27Al", "quadrupole_coupling_size_MHz": 13.5, "highest_NQR_line_MHz": 3.69}, "Al2": {"Vzz_1e21_V_per_m2": -2.87, "asymmetry": 0.33, "Vzz_axis": "towards a neighbouring Ge", "isotope": "27Al", "quadrupole_coupling_size_MHz": 10.2, "highest_NQR_line_MHz": 2.99}, "Al3": {"Vzz_1e21_V_per_m2": -1.8, "asymmetry": 0.39, "Vzz_axis": "at 28° to its shortest bond (to Ge)", "isotope": "27Al", "quadrupole_coupling_size_MHz": 6.4, "highest_NQR_line_MHz": 1.87}, "Ge1": {"Vzz_1e21_V_per_m2": 9.48, "asymmetry": 0.87, "isotope": "73Ge", "quadrupole_coupling_size_MHz": 44.9, "highest_NQR_line_MHz": 7.01}, "Ge2": {"Vzz_1e21_V_per_m2": -2.58, "asymmetry": 0.39, "isotope": "73Ge", "quadrupole_coupling_size_MHz": 12.2, "highest_NQR_line_MHz": 2.02}, "Ge3": {"Vzz_1e21_V_per_m2": 10.1, "asymmetry": 0.31, "isotope": "73Ge", "quadrupole_coupling_size_MHz": 47.9, "highest_NQR_line_MHz": 7.93}}}, "structure": {"cell": {"a": 5.374, "b": 12.844, "c": 11.378}, "sites": [["V", "8g", 0.2457, 0.1087, 0.25], ["Al", "4c", 0, 0.2884, 0.25], ["Al", "8f", 0, 0.0431, 0.6279], ["Al", "8f", 0, 0.3343, 0.5475], ["Ge", "4c", 0, 0.7782, 0.25], ["Ge", "8f", 0, 0.1566, 0.0569], ["Ge", "8f", 0, 0.4661, 0.1335]], "relaxed_in": "r²SCAN", "starting_structure": "a measured one from the Crystallography Open Database"}, "ground_state": {"method": "r²SCAN", "program": "dft", "energy_above_hull_meV_per_atom": 60, "magnetic_order": "none"}, "notes_on_the_results": {"notes": ["By Löwdin's projections, Al1's p orbital along the axis of Vzz holds 0.75 electrons, and the two across it 0.57 each on average; Al2's p orbital along the axis of Vzz holds 0.77 electrons, and the two across it 0.60 each on average; Al3's p orbital along the axis of Vzz holds 0.71 electrons, and the two across it 0.60 each on average. These counts move charge from anions to cations, so they compare only between sites with like neighbours, and to about 0.03 electron. In our tests an imbalance of under 0.2 electron followed the gradient poorly.", "At V, Ge1, Ge2 and Ge3, a coarser mesh of k-points may change the gradient by up to a quarter, or by 0.04 × 10²¹ V/m² where it is small.", "Where the asymmetry is near 1, Vzz's sign and axis say little."]}, "run_times": {"this_property": ["r²SCAN single point with electric field gradients, 2 runs (24 atoms): 28 s (576 k-points) and 33 s (240 k-points) on 16 vCPUs.", "r²SCAN single point (24 atoms, 240 k-points): 25 s on 16 vCPUs (AMD EPYC).", "Together these used 23 vCPU-minutes."]}}